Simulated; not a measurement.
{"formula": "La2Mn3IrSi4", "space_group": "P-4m2", "property": "plasma frequency and Fermi velocity", "method": {"name": "r²SCAN", "program": "The DFT code and BoltzTraP2 26.3.1", "known_error": "In our tests on 28 metals, its plasma frequencies missed the measured ones by 13% in the median and were mostly too high, most of all in the magnets Fe and FeSn, at 1.7 and 2.6 times the measured."}, "notes": ["BoltzTraP2 interpolated the bands from 126 irreducible k-points. The sums over the Fermi surface are at 300 K, without spin–orbit coupling. The plasma frequency is Drude's, unscreened. All electrons are taken to have one mean free path λ, which isn't calculated. Correlations that make electrons heavier are left out.", "These are the figures of the magnetic order that is given, and can change much with that order.", "The remaining notes are on the crystal's structure and ground state.", "r²SCAN can give a metal moments that are too large, or that the real one lacks, and can choose the wrong order."], "values": {"plasma_frequency_eV": 2.0, "rms_fermi_velocity_1e5_m_per_s": 2.63, "resistivity_times_mean_free_path_1e-16_ohm_m2": 35.0, "lowest_plasma_frequency_eV": 1.96, "highest_plasma_frequency_eV": 2.06, "resistivity_times_mean_free_path_along_best_axis_1e-16_ohm_m2": 34.5, "resistivity_times_mean_free_path_along_worst_axis_1e-16_ohm_m2": 35.2, "spin_polarisation_of_current_percent": 3}, "structure": {"cell": {"a": 4.171, "c": 10.461}, "sites": [["La", "2g", 0, 0.5, 0.2539], ["Mn", "1a", 0, 0, 0], ["Mn", "1b", 0.5, 0.5, 0], ["Mn", "1c", 0.5, 0.5, 0.5], ["Ir", "1d", 0, 0, 0.5], ["Si", "2g", 0, 0.5, 0.6228], ["Si", "2g", 0, 0.5, 0.8647]], "relaxed_in": "r²SCAN", "starting_structure": "a calculated one, made by putting other elements into a structure from the Materials Project or the Crystallography Open Database and relaxing it with the learned potential PET-OMat"}, "ground_state": {"method": "r²SCAN", "program": "dft", "energy_above_hull_meV_per_atom": 8, "magnetic_order": "ferrimagnetic"}, "notes_on_the_results": {"notes": ["The plasma frequency is 1.96 eV in the ab plane and 2.06 along c, with a root mean square of 2.00.", "The resistivity times λ is 35.2 × 10⁻¹⁶ Ω m² in the ab plane and 34.5 along c, with a harmonic mean of 35.0.", "The mean plasma frequency is 1.44 eV for the majority spin and 1.39 eV for the minority spin, which add in squares. In these sums the two spins have 0.25 and 0.15 states per eV and atom, with root-mean-square velocities of 2.38 and 3.01 × 10⁵ m/s. With one relaxation time, the current's spin polarisation is 3%, in favour of the majority spin."]}, "run_times": {"this_property": ["r²SCAN single point with band energies, 3 runs (10 atoms, 486 k-points, spin-polarised): from 25 s (bands at 50 k-points) to 48 s (bands at 320 k-points) on 16 vCPUs, summing to 1.7 min.", "BoltzTraP2, band interpolation and Boltzmann transport, 2 runs (10 atoms, 10 bands): 3 s (50 irreducible k-points) and 4 s (126 irreducible k-points) on 4 vCPUs (AMD EPYC).", "Together these used 28 vCPU-minutes."]}}